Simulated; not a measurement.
{"series": "A film of tetragonal (P4mm) PbTiO₃ (001), 13 cation planes thick, ending in PbO, at the polar bulk's lattice, between two like electrodes", "what_changes": "both electrodes", "about": "These values are gathered from the members' own records, and the series may have further members that aren't given here. A pair of members is compared in the methods that have both. The methods disagree on it if two put it in opposite orders, each by more than any stated margin, and it's otherwise too close to tell if one is within that margin. Signs are counted likewise. A percentage is null where the mean size is within the margin. Agreement between methods doesn't show that they're right.", "quantities": [{"quantity": "the electron barrier at the top electrode, with the polarisation pointing towards it, with HSE06's band edges, in eV", "methods_and_checks": ["Each is a shorted, periodic stack at 0 K, relaxed in r²SCAN+rVV10 in VASP from one domain, with interfaces that the learned potential PET-MAD proposed. The other methods are single points on that structure. The electrodes are strained onto the film, by amounts and in cells that can differ between members. An alloy is one ordered arrangement. A stack with an electrode of pure Fe, Co or Ni has collinear spin, and any other has no spin, even if it's magnetic. A barrier is the distance from the Fermi level to the film's band edge, extrapolated to its outermost cations along the straight line of the electrostatic potential at its middle's atoms, whose slope is the field. In a polar (001) fluorite that line is fitted with a tail from each face, which falls to 31% a plane, so its field is the one that the middle would have without the faces' distortions. The values with HSE06's edges are r²SCAN+rVV10's, moved by HSE06's shift of the edge in the film's bulk, so for one bulk their changes are r²SCAN+rVV10's own. These ideal interfaces miss our marks against measured ones, which are rough, oxidised and full of defects. Our 52 barriers with HSE06's edges are a mean of 0.6 eV (28%) off, counting three that we couldn't calculate as wholly wrong, and their changes between electrodes 0.47 eV (94%), with 71% of signs right. In GaN the Fermi level always came out too near the valence band, by up to 1.2 eV. In our own tests, HSE06 in the whole stack differed from its edges alone by a mean of 0.15 eV, and by up to 0.7 (25%). An electrode twice as thick moved two stacks' barriers by up to 0.07 eV (3%), and Quantum ESPRESSO matched VASP's PBEsol barriers to a mean of 0.01 eV (under 1%). Faces of nearly the same energy can have very different barriers, and the search can miss a lower one. Between HfO₂, Hf₀.₅Zr₀.₅O₂ and ZrO₂ on one electrode, beyond the usual shift between those films, 30% of the barriers differed by over 0.25 eV (14% of their mean), and the worst by 2.5 eV, which can reverse the change on switching. So such a difference may come from the face that was found, and not from the film or electrode."], "members": [{"member": "Pt(001)", "note": "Its cell has 15 Å², with an electrode strained by up to 1%.", "HSE06's edges on r²SCAN+rVV10's line-up": 1.44}, {"member": "RuO₂-ended SrRuO₃(001)", "note": "Its cell has 15 Å², with an electrode strained by up to 1%. It has doubts on spin and carriers that may spill into the film in r²SCAN+rVV10.", "HSE06's edges on r²SCAN+rVV10's line-up": 0.69}]}, {"quantity": "the electron barrier at the top electrode, with the polarisation pointing towards it, in eV", "methods_and_checks": ["Each is a shorted, periodic stack at 0 K, relaxed in r²SCAN+rVV10 in VASP from one domain, with interfaces that the learned potential PET-MAD proposed. The other methods are single points on that structure. The electrodes are strained onto the film, by amounts and in cells that can differ between members. An alloy is one ordered arrangement. A stack with an electrode of pure Fe, Co or Ni has collinear spin, and any other has no spin, even if it's magnetic. A barrier is the distance from the Fermi level to the film's band edge, extrapolated to its outermost cations along the straight line of the electrostatic potential at its middle's atoms, whose slope is the field. In a polar (001) fluorite that line is fitted with a tail from each face, which falls to 31% a plane, so its field is the one that the middle would have without the faces' distortions. These ideal interfaces miss our marks against measured ones, which are rough, oxidised and full of defects. Our 52 barriers with HSE06's edges are a mean of 0.6 eV (28%) off, counting three that we couldn't calculate as wholly wrong, and their changes between electrodes 0.47 eV (94%), with 71% of signs right. In GaN the Fermi level always came out too near the valence band, by up to 1.2 eV. In our own tests, HSE06 in the whole stack differed from its edges alone by a mean of 0.15 eV, and by up to 0.7 (25%). An electrode twice as thick moved two stacks' barriers by up to 0.07 eV (3%), and Quantum ESPRESSO matched VASP's PBEsol barriers to a mean of 0.01 eV (under 1%). Faces of nearly the same energy can have very different barriers, and the search can miss a lower one. Between HfO₂, Hf₀.₅Zr₀.₅O₂ and ZrO₂ on one electrode, beyond the usual shift between those films, 30% of the barriers differed by over 0.25 eV (14% of their mean), and the worst by 2.5 eV, which can reverse the change on switching. So such a difference may come from the face that was found, and not from the film or electrode."], "members": [{"member": "Pt(001)", "note": "Its cell has 15 Å², with an electrode strained by up to 1%.", "r²SCAN+rVV10": 0.92, "PBEsol": 0.74, "LDA": 0.67, "RPBE": 0.75, "TASK": 1.11}, {"member": "RuO₂-ended SrRuO₃(001)", "note": "Its cell has 15 Å², with an electrode strained by up to 1%. It has doubts on spin and carriers that may spill into the film in r²SCAN+rVV10.", "r²SCAN+rVV10": 0.17, "PBEsol": -0.04, "LDA": -0.08, "RPBE": 0.01, "TASK": 0.28}], "agreement": {"margin": 0.05, "all methods": {"on_each_member's_sign": {"agree": 1, "disagree": 1}, "on_each_pair's_order": {"agree": 1, "disagree": 0}}, "PBEsol against r²SCAN+rVV10": {"on_each_member's_sign": {"agree": 1, "disagree": 0, "too_close_to_tell": 1}, "on_each_pair's_order": {"agree": 1, "disagree": 0}, "mean_difference": -0.195, "mean_absolute_difference_as_percent_of_the_mean_size": 35.8, "mean_absolute_difference_in_changes_between_members_as_percent_of_their_mean_size": 4.0}, "LDA against r²SCAN+rVV10": {"on_each_member's_sign": {"agree": 1, "disagree": 1}, "on_each_pair's_order": {"agree": 1, "disagree": 0}, "mean_difference": -0.25, "mean_absolute_difference_as_percent_of_the_mean_size": 45.9, "mean_absolute_difference_in_changes_between_members_as_percent_of_their_mean_size": 0.0}, "RPBE against r²SCAN+rVV10": {"on_each_member's_sign": {"agree": 1, "disagree": 0, "too_close_to_tell": 1}, "on_each_pair's_order": {"agree": 1, "disagree": 0}, "mean_difference": -0.165, "mean_absolute_difference_as_percent_of_the_mean_size": 30.3, "mean_absolute_difference_in_changes_between_members_as_percent_of_their_mean_size": 1.3}, "TASK against r²SCAN+rVV10": {"on_each_member's_sign": {"agree": 2, "disagree": 0}, "on_each_pair's_order": {"agree": 1, "disagree": 0}, "mean_difference": 0.15, "mean_absolute_difference_as_percent_of_the_mean_size": 27.5, "mean_absolute_difference_in_changes_between_members_as_percent_of_their_mean_size": 10.7}}}, {"quantity": "the electron barrier at the top electrode, with the polarisation pointing away from it, with HSE06's band edges, in eV", "methods_and_checks": ["Each is a shorted, periodic stack at 0 K, relaxed in r²SCAN+rVV10 in VASP from one domain, with interfaces that the learned potential PET-MAD proposed. The other methods are single points on that structure. The electrodes are strained onto the film, by amounts and in cells that can differ between members. An alloy is one ordered arrangement. A stack with an electrode of pure Fe, Co or Ni has collinear spin, and any other has no spin, even if it's magnetic. A barrier is the distance from the Fermi level to the film's band edge, extrapolated to its outermost cations along the straight line of the electrostatic potential at its middle's atoms, whose slope is the field. In a polar (001) fluorite that line is fitted with a tail from each face, which falls to 31% a plane, so its field is the one that the middle would have without the faces' distortions. The values with HSE06's edges are r²SCAN+rVV10's, moved by HSE06's shift of the edge in the film's bulk, so for one bulk their changes are r²SCAN+rVV10's own. These ideal interfaces miss our marks against measured ones, which are rough, oxidised and full of defects. Our 52 barriers with HSE06's edges are a mean of 0.6 eV (28%) off, counting three that we couldn't calculate as wholly wrong, and their changes between electrodes 0.47 eV (94%), with 71% of signs right. In GaN the Fermi level always came out too near the valence band, by up to 1.2 eV. In our own tests, HSE06 in the whole stack differed from its edges alone by a mean of 0.15 eV, and by up to 0.7 (25%). An electrode twice as thick moved two stacks' barriers by up to 0.07 eV (3%), and Quantum ESPRESSO matched VASP's PBEsol barriers to a mean of 0.01 eV (under 1%). Faces of nearly the same energy can have very different barriers, and the search can miss a lower one. Between HfO₂, Hf₀.₅Zr₀.₅O₂ and ZrO₂ on one electrode, beyond the usual shift between those films, 30% of the barriers differed by over 0.25 eV (14% of their mean), and the worst by 2.5 eV, which can reverse the change on switching. So such a difference may come from the face that was found, and not from the film or electrode."], "members": [{"member": "Pt(001)", "note": "Its cell has 15 Å², with an electrode strained by up to 1%.", "HSE06's edges on r²SCAN+rVV10's line-up": 1.79}, {"member": "RuO₂-ended SrRuO₃(001)", "note": "Its cell has 15 Å², with an electrode strained by up to 1%. It has doubts on spin and carriers that may spill into the film in r²SCAN+rVV10.", "HSE06's edges on r²SCAN+rVV10's line-up": 1.76}]}, {"quantity": "the electron barrier at the top electrode, with the polarisation pointing away from it, in eV", "methods_and_checks": ["Each is a shorted, periodic stack at 0 K, relaxed in r²SCAN+rVV10 in VASP from one domain, with interfaces that the learned potential PET-MAD proposed. The other methods are single points on that structure. The electrodes are strained onto the film, by amounts and in cells that can differ between members. An alloy is one ordered arrangement. A stack with an electrode of pure Fe, Co or Ni has collinear spin, and any other has no spin, even if it's magnetic. A barrier is the distance from the Fermi level to the film's band edge, extrapolated to its outermost cations along the straight line of the electrostatic potential at its middle's atoms, whose slope is the field. In a polar (001) fluorite that line is fitted with a tail from each face, which falls to 31% a plane, so its field is the one that the middle would have without the faces' distortions. These ideal interfaces miss our marks against measured ones, which are rough, oxidised and full of defects. Our 52 barriers with HSE06's edges are a mean of 0.6 eV (28%) off, counting three that we couldn't calculate as wholly wrong, and their changes between electrodes 0.47 eV (94%), with 71% of signs right. In GaN the Fermi level always came out too near the valence band, by up to 1.2 eV. In our own tests, HSE06 in the whole stack differed from its edges alone by a mean of 0.15 eV, and by up to 0.7 (25%). An electrode twice as thick moved two stacks' barriers by up to 0.07 eV (3%), and Quantum ESPRESSO matched VASP's PBEsol barriers to a mean of 0.01 eV (under 1%). Faces of nearly the same energy can have very different barriers, and the search can miss a lower one. Between HfO₂, Hf₀.₅Zr₀.₅O₂ and ZrO₂ on one electrode, beyond the usual shift between those films, 30% of the barriers differed by over 0.25 eV (14% of their mean), and the worst by 2.5 eV, which can reverse the change on switching. So such a difference may come from the face that was found, and not from the film or electrode."], "members": [{"member": "Pt(001)", "note": "Its cell has 15 Å², with an electrode strained by up to 1%.", "r²SCAN+rVV10": 1.27, "PBEsol": 1.06, "LDA": 1.01, "RPBE": 1.1, "TASK": 1.56}, {"member": "RuO₂-ended SrRuO₃(001)", "note": "Its cell has 15 Å², with an electrode strained by up to 1%. It has doubts on spin and carriers that may spill into the film in r²SCAN+rVV10.", "r²SCAN+rVV10": 1.23, "PBEsol": 0.92, "LDA": 0.87, "RPBE": 1.0, "TASK": 1.48}], "agreement": {"margin": 0.05, "all methods": {"on_each_member's_sign": {"agree": 2, "disagree": 0}, "on_each_pair's_order": {"agree": 0, "disagree": 0, "too_close_to_tell": 1}}, "PBEsol against r²SCAN+rVV10": {"on_each_member's_sign": {"agree": 2, "disagree": 0}, "on_each_pair's_order": {"agree": 0, "disagree": 0, "too_close_to_tell": 1}, "mean_difference": -0.26, "mean_absolute_difference_as_percent_of_the_mean_size": 20.8, "mean_absolute_difference_in_changes_between_members_as_percent_of_their_mean_size": null}, "LDA against r²SCAN+rVV10": {"on_each_member's_sign": {"agree": 2, "disagree": 0}, "on_each_pair's_order": {"agree": 0, "disagree": 0, "too_close_to_tell": 1}, "mean_difference": -0.31, "mean_absolute_difference_as_percent_of_the_mean_size": 24.8, "mean_absolute_difference_in_changes_between_members_as_percent_of_their_mean_size": null}, "RPBE against r²SCAN+rVV10": {"on_each_member's_sign": {"agree": 2, "disagree": 0}, "on_each_pair's_order": {"agree": 0, "disagree": 0, "too_close_to_tell": 1}, "mean_difference": -0.2, "mean_absolute_difference_as_percent_of_the_mean_size": 16.0, "mean_absolute_difference_in_changes_between_members_as_percent_of_their_mean_size": null}, "TASK against r²SCAN+rVV10": {"on_each_member's_sign": {"agree": 2, "disagree": 0}, "on_each_pair's_order": {"agree": 0, "disagree": 0, "too_close_to_tell": 1}, "mean_difference": 0.27, "mean_absolute_difference_as_percent_of_the_mean_size": 21.6, "mean_absolute_difference_in_changes_between_members_as_percent_of_their_mean_size": null}}}, {"quantity": "the upward polarisation in the film's middle, as a share of the bulk's at the same strain, after relaxing from the upward state", "methods_and_checks": ["Each is a shorted, periodic stack at 0 K, relaxed in r²SCAN+rVV10 in VASP from one domain, with interfaces that the learned potential PET-MAD proposed. The other methods are single points on that structure. The electrodes are strained onto the film, by amounts and in cells that can differ between members. An alloy is one ordered arrangement. A stack with an electrode of pure Fe, Co or Ni has collinear spin, and any other has no spin, even if it's magnetic. The barriers' changes on switching also miss our mark. Eight are a mean of 0.7 eV (130%) from measured ones, which is worse than guessing no change. SrRuO₃'s screening length on BaTiO₃ is 2.1 and 3.4 times two measured ones. An electrode twice as thick moved two stacks' changes by 0.05 eV (14 and 10%). Faces of nearly the same energy can have very different barriers, and the search can miss a lower one. Between HfO₂, Hf₀.₅Zr₀.₅O₂ and ZrO₂ on one electrode, beyond the usual shift between those films, 30% of the barriers differed by over 0.25 eV (14% of their mean), and the worst by 2.5 eV, which can reverse the change on switching. So such a difference may come from the face that was found, and not from the film or electrode."], "members": [{"member": "Pt(001)", "note": "Its cell has 15 Å², with an electrode strained by up to 1%.", "r²SCAN+rVV10": 0.96}, {"member": "RuO₂-ended SrRuO₃(001)", "note": "Its cell has 15 Å², with an electrode strained by up to 1%. It has doubts on spin and carriers that may spill into the film in r²SCAN+rVV10.", "r²SCAN+rVV10": 0.64}]}, {"quantity": "the top electrode's electron barrier with the polarisation pointing away from it, less that with it pointing towards it, in eV", "methods_and_checks": ["Each is a shorted, periodic stack at 0 K, relaxed in r²SCAN+rVV10 in VASP from one domain, with interfaces that the learned potential PET-MAD proposed. The other methods are single points on that structure. The electrodes are strained onto the film, by amounts and in cells that can differ between members. An alloy is one ordered arrangement. A stack with an electrode of pure Fe, Co or Ni has collinear spin, and any other has no spin, even if it's magnetic. A barrier is the distance from the Fermi level to the film's band edge, extrapolated to its outermost cations along the straight line of the electrostatic potential at its middle's atoms, whose slope is the field. In a polar (001) fluorite that line is fitted with a tail from each face, which falls to 31% a plane, so its field is the one that the middle would have without the faces' distortions. A cubic electrode on a perovskite starts from one registry in both polarities, and otherwise each polarity has its own lowest interfaces. A change in their bonding can outweigh the imperfect screening, and reverse the sign. The barriers' changes on switching also miss our mark. Eight are a mean of 0.7 eV (130%) from measured ones, which is worse than guessing no change. SrRuO₃'s screening length on BaTiO₃ is 2.1 and 3.4 times two measured ones. An electrode twice as thick moved two stacks' changes by 0.05 eV (14 and 10%). Faces of nearly the same energy can have very different barriers, and the search can miss a lower one. Between HfO₂, Hf₀.₅Zr₀.₅O₂ and ZrO₂ on one electrode, beyond the usual shift between those films, 30% of the barriers differed by over 0.25 eV (14% of their mean), and the worst by 2.5 eV, which can reverse the change on switching. So such a difference may come from the face that was found, and not from the film or electrode."], "members": [{"member": "Pt(001)", "note": "Its cell has 15 Å², with an electrode strained by up to 1%.", "r²SCAN+rVV10": 0.35, "PBEsol": 0.32, "LDA": 0.34, "RPBE": 0.35, "TASK": 0.44}, {"member": "RuO₂-ended SrRuO₃(001)", "note": "Its cell has 15 Å², with an electrode strained by up to 1%. It has doubts on spin and carriers that may spill into the film in r²SCAN+rVV10.", "r²SCAN+rVV10": 1.06, "PBEsol": 0.96, "LDA": 0.95, "RPBE": 0.99, "TASK": 1.2}], "agreement": {"margin": 0.05, "all methods": {"on_each_member's_sign": {"agree": 2, "disagree": 0}, "on_each_pair's_order": {"agree": 1, "disagree": 0}}, "PBEsol against r²SCAN+rVV10": {"on_each_member's_sign": {"agree": 2, "disagree": 0}, "on_each_pair's_order": {"agree": 1, "disagree": 0}, "mean_difference": -0.065, "mean_absolute_difference_as_percent_of_the_mean_size": 9.2, "mean_absolute_difference_in_changes_between_members_as_percent_of_their_mean_size": 9.9}, "LDA against r²SCAN+rVV10": {"on_each_member's_sign": {"agree": 2, "disagree": 0}, "on_each_pair's_order": {"agree": 1, "disagree": 0}, "mean_difference": -0.06, "mean_absolute_difference_as_percent_of_the_mean_size": 8.5, "mean_absolute_difference_in_changes_between_members_as_percent_of_their_mean_size": 14.1}, "RPBE against r²SCAN+rVV10": {"on_each_member's_sign": {"agree": 2, "disagree": 0}, "on_each_pair's_order": {"agree": 1, "disagree": 0}, "mean_difference": -0.035, "mean_absolute_difference_as_percent_of_the_mean_size": 5.0, "mean_absolute_difference_in_changes_between_members_as_percent_of_their_mean_size": 9.9}, "TASK against r²SCAN+rVV10": {"on_each_member's_sign": {"agree": 2, "disagree": 0}, "on_each_pair's_order": {"agree": 1, "disagree": 0}, "mean_difference": 0.115, "mean_absolute_difference_as_percent_of_the_mean_size": 16.3, "mean_absolute_difference_in_changes_between_members_as_percent_of_their_mean_size": 7.0}}}, {"quantity": "the top electrode's effective screening length, in Å", "methods_and_checks": ["Each is a shorted, periodic stack at 0 K, relaxed in r²SCAN+rVV10 in VASP from one domain, with interfaces that the learned potential PET-MAD proposed. The other methods are single points on that structure. The electrodes are strained onto the film, by amounts and in cells that can differ between members. An alloy is one ordered arrangement. A stack with an electrode of pure Fe, Co or Ni has collinear spin, and any other has no spin, even if it's magnetic. A barrier is the distance from the Fermi level to the film's band edge, extrapolated to its outermost cations along the straight line of the electrostatic potential at its middle's atoms, whose slope is the field. In a polar (001) fluorite that line is fitted with a tail from each face, which falls to 31% a plane, so its field is the one that the middle would have without the faces' distortions. The effective screening length is ε₀ times the barrier's change on switching, over the displacement field's. A cubic electrode on a perovskite starts from one registry in both polarities, and otherwise each polarity has its own lowest interfaces. A change in their bonding can outweigh the imperfect screening, and reverse the sign. The barriers' changes on switching also miss our mark. Eight are a mean of 0.7 eV (130%) from measured ones, which is worse than guessing no change. SrRuO₃'s screening length on BaTiO₃ is 2.1 and 3.4 times two measured ones. An electrode twice as thick moved two stacks' changes by 0.05 eV (14 and 10%). Faces of nearly the same energy can have very different barriers, and the search can miss a lower one. Between HfO₂, Hf₀.₅Zr₀.₅O₂ and ZrO₂ on one electrode, beyond the usual shift between those films, 30% of the barriers differed by over 0.25 eV (14% of their mean), and the worst by 2.5 eV, which can reverse the change on switching. So such a difference may come from the face that was found, and not from the film or electrode."], "members": [{"member": "Pt(001)", "note": "Its cell has 15 Å², with an electrode strained by up to 1%.", "r²SCAN+rVV10": 0.018}, {"member": "RuO₂-ended SrRuO₃(001)", "note": "Its cell has 15 Å², with an electrode strained by up to 1%. It has doubts on spin and carriers that may spill into the film in r²SCAN+rVV10.", "r²SCAN+rVV10": 0.084}]}, {"quantity": "the field along the polarisation, in MV/cm", "methods_and_checks": ["Each is a shorted, periodic stack at 0 K, relaxed in r²SCAN+rVV10 in VASP from one domain, with interfaces that the learned potential PET-MAD proposed. The other methods are single points on that structure. The electrodes are strained onto the film, by amounts and in cells that can differ between members. An alloy is one ordered arrangement. A stack with an electrode of pure Fe, Co or Ni has collinear spin, and any other has no spin, even if it's magnetic. A barrier is the distance from the Fermi level to the film's band edge, extrapolated to its outermost cations along the straight line of the electrostatic potential at its middle's atoms, whose slope is the field. In a polar (001) fluorite that line is fitted with a tail from each face, which falls to 31% a plane, so its field is the one that the middle would have without the faces' distortions. A cubic electrode on a perovskite starts from one registry in both polarities, and otherwise each polarity has its own lowest interfaces. A change in their bonding can outweigh the imperfect screening, and reverse the sign. The barriers' changes on switching also miss our mark. Eight are a mean of 0.7 eV (130%) from measured ones, which is worse than guessing no change. SrRuO₃'s screening length on BaTiO₃ is 2.1 and 3.4 times two measured ones. An electrode twice as thick moved two stacks' changes by 0.05 eV (14 and 10%). Faces of nearly the same energy can have very different barriers, and the search can miss a lower one. Between HfO₂, Hf₀.₅Zr₀.₅O₂ and ZrO₂ on one electrode, beyond the usual shift between those films, 30% of the barriers differed by over 0.25 eV (14% of their mean), and the worst by 2.5 eV, which can reverse the change on switching. So such a difference may come from the face that was found, and not from the film or electrode."], "members": [{"member": "Pt(001)", "note": "Its cell has 15 Å², with an electrode strained by up to 1%.", "r²SCAN+rVV10": -1.38, "PBEsol": -1.27, "LDA": -1.37, "RPBE": -1.39, "TASK": -1.77}, {"member": "RuO₂-ended SrRuO₃(001)", "note": "Its cell has 15 Å², with an electrode strained by up to 1%. It has doubts on spin and carriers that may spill into the film in r²SCAN+rVV10.", "r²SCAN+rVV10": -4.4, "PBEsol": -3.96, "LDA": -3.94, "RPBE": -4.07, "TASK": -4.95}], "agreement": {"margin": 0.3, "all methods": {"on_each_member's_sign": {"agree": 2, "disagree": 0}, "on_each_pair's_order": {"agree": 1, "disagree": 0}}, "PBEsol against r²SCAN+rVV10": {"on_each_member's_sign": {"agree": 2, "disagree": 0}, "on_each_pair's_order": {"agree": 1, "disagree": 0}, "mean_difference": 0.275, "mean_absolute_difference_as_percent_of_the_mean_size": 9.5, "mean_absolute_difference_in_changes_between_members_as_percent_of_their_mean_size": 10.9}, "LDA against r²SCAN+rVV10": {"on_each_member's_sign": {"agree": 2, "disagree": 0}, "on_each_pair's_order": {"agree": 1, "disagree": 0}, "mean_difference": 0.235, "mean_absolute_difference_as_percent_of_the_mean_size": 8.1, "mean_absolute_difference_in_changes_between_members_as_percent_of_their_mean_size": 14.9}, "RPBE against r²SCAN+rVV10": {"on_each_member's_sign": {"agree": 2, "disagree": 0}, "on_each_pair's_order": {"agree": 1, "disagree": 0}, "mean_difference": 0.16, "mean_absolute_difference_as_percent_of_the_mean_size": 5.9, "mean_absolute_difference_in_changes_between_members_as_percent_of_their_mean_size": 11.3}, "TASK against r²SCAN+rVV10": {"on_each_member's_sign": {"agree": 2, "disagree": 0}, "on_each_pair's_order": {"agree": 1, "disagree": 0}, "mean_difference": -0.47, "mean_absolute_difference_as_percent_of_the_mean_size": 16.3, "mean_absolute_difference_in_changes_between_members_as_percent_of_their_mean_size": 5.3}}}]}